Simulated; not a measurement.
{"formula": "Ti2Fe2Ir2InGa", "space_group": "P-4m2", "property": "magnetic ordering temperature, exchange couplings and magnons", "method": {"name": "r²SCAN linear response, with a classical Monte Carlo", "program": "The DFT code and UppASD 6.0.2"}, "notes": ["The spins are turned slightly, with all the electrons free to relax, and the energy is mapped on E = −Σ J e·e over pairs of unit vectors, so a positive J favours parallel spins.", "The Curie–Weiss temperature is much rougher than an ordering temperature, and can have the wrong sign where couplings compete.", "A coupling's neighbours are the number of such pairs that an atom of its first site has, on average.", "The values leave out spin–orbit coupling.", "The remaining notes are on the crystal's structure and ground state.", "r²SCAN puts the magnetic metals Cr, Fe and Co too low in energy beside many of their compounds, so one that has been made can seem unstable, most of all where that element is among its competing phases.", "r²SCAN can give a metal moments that are too large, or that the real one lacks, and can choose the wrong order."], "caution": "Some of these results are doubtful; see the notes after them.", "values": {"neel_temperature_K": 581, "mean_field_temperature_K": 700, "curie_weiss_temperature_K": -348, "model_keeps_the_order": true, "magnon_bandwidth_meV": 249, "fastest_magnon_speed_km_per_s": 68, "mean_spins_with_what_they_induce_μB": {"Fe": 2.27}, "chief_couplings": [{"pair": "Fe–Fe", "distance_Å": 4.25, "neighbours": 4, "spins": "opposed", "J_meV": -14.1}, {"pair": "Fe–Fe", "distance_Å": 4.37, "neighbours": 2, "spins": "parallel", "J_meV": -10.3}, {"pair": "Fe–Fe", "distance_Å": 4.37, "neighbours": 2, "spins": "parallel", "J_meV": -0.7}, {"pair": "Fe–Fe", "distance_Å": 4.45, "neighbours": 4, "spins": "opposed", "J_meV": -16.7}, {"pair": "Fe–Fe", "distance_Å": 6.12, "neighbours": 2, "spins": "parallel", "J_meV": 8.7}, {"pair": "Fe–Fe", "distance_Å": 6.18, "neighbours": 4, "spins": "parallel", "J_meV": 13.6}, {"pair": "Fe–Fe", "distance_Å": 7.52, "neighbours": 4, "spins": "parallel", "J_meV": 1.3}, {"pair": "Fe–Fe", "distance_Å": 7.52, "neighbours": 4, "spins": "parallel", "J_meV": -0.4}, {"pair": "Fe–Fe", "distance_Å": 7.62, "neighbours": 8, "spins": "opposed", "J_meV": -1.1}]}, "structure": {"cell": {"a": 4.373, "c": 6.115}, "sites": [["Ti", "1a", 0, 0, 0], ["Ti", "1c", 0.5, 0.5, 0.5], ["Fe", "2g", 0, 0.5, 0.262], ["Ir", "2g", 0, 0.5, 0.7324], ["In", "1b", 0.5, 0.5, 0], ["Ga", "1d", 0, 0, 0.5]], "relaxed_in": "r²SCAN", "starting_structure": "a calculated one from the Open Quantum Materials Database"}, "ground_state": {"method": "r²SCAN", "program": "dft", "energy_above_hull_meV_per_atom": 97, "magnetic_order": "antiferromagnetic"}, "notes_on_the_results": {"notes": ["In this calculation it is a metal.", "All of one atom's couplings add up to: Fe +181 meV. In such a sum each counts as positive where it favours this order. The model fades them out between 12 and 24 Å, and each sum is of the faded ones, though the chief couplings are given whole. In the model, parallel spins lie 135 meV per spin above this order, with the structure held.", "In the model this order is stable against every small turn, so no spiral, canting or other order lies lower.", "The magnons are from linear spin-wave theory without anisotropy. The higher magnons would be broadened by the electrons' spin flips.", "The response is on a k-mesh of 864 points, with a smearing of 0.1 eV.", "A metal's distant couplings converge slowly. In our test on 142 metals of up to 16 atoms, by the force theorem, a k-mesh 1.5 times as fine, with the couplings faded out by 36 Å, changed the mean-field temperature by a median 1%. It changed those stiffnesses and magnon speeds that we would give as values by a median 3%, and one in ten by over 14%, and it reversed the order's stability against small turns in 9 of the metals."]}, "run_times": {"this_property": ["r²SCAN single point (8 atoms, 108 k-points, spin-polarised, light settings): 13 s on 4 vCPUs (AMD EPYC).", "r²SCAN single point with exchange couplings (8 atoms, 864 k-points, spin-polarised): 10 min on 16 vCPUs (Intel Xeon).", "UppASD, classical Heisenberg Monte Carlo temperature scan with the model's ground state and spin waves (2 spins and 958 couplings per cell, supercells of some thousands of spins): 7.1 min on 2 vCPUs (AMD EPYC).", "Together these used 2.9 vCPU-hours."]}}